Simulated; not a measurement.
{"formula": "MgZnS2", "space_group": "Pna2_1", "property": "lattice thermal conductivity", "of": {"temperature_K": 300}, "method": {"name": "the phonons' Boltzmann equation with three-phonon, four-phonon and isotope scattering, and wave-like tunnelling between branches, on forces from r²SCAN", "program": "The DFT code, phono3py 4.13 and FourPhonon 1.3, with our own scripts for the force constants", "known_error": "In our test of r²SCAN near 300 K on 44 crystals that are bonded in three dimensions, it lay typically 13% above single crystals' measured values and 50% above polycrystals', and one in ten was off by a factor of 2."}, "notes": ["Mg and Zn are ordered here on sites with like surroundings, over which a real sample may mix them at random. The conductivity is the ordered model's. Scattering by disorder is left out, so the disordered alloy's may be several times lower, above all where it mixes unlike masses.", "The conductivity is a mean over directions, for the perfect lattice as it is at 0 K, whether or not that survives to this temperature.", "The force constants were fitted to the forces in 86 randomly displaced supercells, with Born charges found by perturbation theory with r²SCAN.", "The strongest bonds set the cubic forces' share, which says little of a loosely held atom.", "The carriers' medians are weighted by the heat that each mode carries, and that of the free path needn't be the product of the other two. These medians follow whichever modes still carry the heat, so more scattering can raise them.", "Branches are counted from the lowest at each wavevector.", "The phonons' mesh has 441 wavevectors, and a listed mode's share of the heat is that of all its equivalent wavevectors together. The modes nearest Γ also stand for the longer waves that the mesh misses, so their shares, and those of the lowest frequencies, depend on the mesh.", "Tunnelling between branches is in the conductivity, and is left out of the shares of the heat and of the medians.", "The grains' walls are taken to scatter every phonon. The values by axis within one grain have the bulk crystal's tunnelling.", "An element's sites are numbered in the order in which the structure lists them.", "Wavevectors q are in the reciprocal axes of the conventional cell.", "The remaining notes are on the crystal's structure and ground state.", "The gap in r²SCAN is typically 20 to 30% too narrow, by our tests."], "values": {"conductivity_W_per_m_K": 13, "conductivity_by_axis_W_per_m_K": {"a": 12, "b": 13, "c": 14}, "isotopically_pure_conductivity_W_per_m_K": 13, "conductivity_in_100_nm_grains_W_per_m_K": 5.5, "conductivity_by_axis_within_one_100_nm_grain_W_per_m_K": {"a": 5.2, "b": 5.3, "c": 6.0}, "frequency_below_which_heat_is_carried_in_100_nm_grains_cm-1": {"50%": 71, "90%": 155}, "percent_of_heat_by_the_lowest_three_branches_in_100_nm_grains": 56, "lattice_thermal_diffusivity_mm2_per_s": 7.3, "isochoric_heat_capacity_MJ_per_m3_K": 1.75, "heat_carriers": {"median_free_path_nm": 170, "median_speed_km_per_s": 2.7, "median_lifetime_ps": 56, "percent_of_heat_capacity_that_carries_half_the_heat": 0.62}, "frequency_below_which_heat_is_carried_cm-1": {"50%": 46, "90%": 118}, "percent_of_heat_by_frequency_cm-1": {"0 to 40": 40, "40 to 60": 26, "60 to 80": 15, "80 to 100": 6, "100 to 120": 3, "120 to 140": 3, "140 to 160": 2, "over 160": 4}, "percent_of_heat_by_branch": {"1": 31, "2": 28, "3": 20, "4": 3, "5": 2, "6": 1, "7 to 48": 16}, "modes_that_carry_the_most_heat": [{"branch": 3, "at": "q = (0, 1/7, 0)", "equivalent_wavevectors": 2, "frequency_cm-1": 35, "speed_km_per_s": 5.6, "lifetime_ps": 120, "percent_of_heat": 3.0}, {"branch": 1, "at": "q = (1/7, 1/7, 1/9)", "equivalent_wavevectors": 8, "frequency_cm-1": 30, "speed_km_per_s": 2.8, "lifetime_ps": 140, "percent_of_heat": 2.9}, {"branch": 2, "at": "q = (1/7, 1/7, 1/9)", "equivalent_wavevectors": 8, "frequency_cm-1": 32, "speed_km_per_s": 3.0, "lifetime_ps": 120, "percent_of_heat": 2.8}, {"branch": 3, "at": "q = (0, 0, 1/9)", "equivalent_wavevectors": 2, "frequency_cm-1": 37, "speed_km_per_s": 6.2, "lifetime_ps": 93, "percent_of_heat": 2.6}, {"branch": 3, "at": "q = (0, 1/7, 1/9)", "equivalent_wavevectors": 4, "frequency_cm-1": 48, "speed_km_per_s": 5.5, "lifetime_ps": 60, "percent_of_heat": 2.4}, {"branch": 3, "at": "q = (1/7, 1/7, 1/9)", "equivalent_wavevectors": 8, "frequency_cm-1": 62, "speed_km_per_s": 5.2, "lifetime_ps": 32, "percent_of_heat": 2.2}, {"branch": 3, "at": "q = (1/7, 0, 0)", "equivalent_wavevectors": 2, "frequency_cm-1": 41, "speed_km_per_s": 5.6, "lifetime_ps": 73, "percent_of_heat": 2.2}, {"branch": 1, "at": "q = (0, 1/7, 1/9)", "equivalent_wavevectors": 4, "frequency_cm-1": 23, "speed_km_per_s": 2.8, "lifetime_ps": 200, "percent_of_heat": 2.1}], "heat_capacity_weighted_anharmonic_linewidth_percent_of_frequency": 1.0, "cubic_forces_at_classical_thermal_displacements_percent_of_harmonic": 21, "four_phonon_percent_of_heat_carrying_phonons_scattering": 8, "tunnelling_percent_of_conductivity": 1}, "structure": {"cell": {"a": 6.774, "b": 7.842, "c": 6.363}, "sites": [["Mg", "4a", 0.0871, 0.1236, 0], ["Zn", "4a", 0.0802, 0.6258, 0.0021], ["S", "4a", 0.0743, 0.6183, 0.3703], ["S", "4a", 0.091, 0.1321, 0.3857]], "relaxed_in": "r²SCAN", "starting_structure": "a calculated one from the Alexandria database"}, "ground_state": {"method": "r²SCAN", "program": "dft", "energy_above_hull_meV_per_atom": 23, "magnetic_order": "none"}, "notes_on_the_results": {"notes": ["The conductivity would be 9% higher without four-phonon scattering, and 1% lower in the relaxation-time approximation.", "Our own correction for the longest sound waves, which phono3py's mesh samples poorly, gives 16% of the conductivity.", "Tunnelling isn't calculated again for the mean values without four-phonon scattering, with one isotope of each element and in grains, but is held at 0.18 W/(m K).", "By the fitted force constants, the lowest optical mode at Γ is 76 cm⁻¹, moving the atoms mostly along b, with 53% of its kinetic energy on Zn, 34% on S (17% on S1 and 16% on S2) and 14% on Mg; and the lowest mode of the waves that double the cell, at q = (0, 1/2, 0), is 58 cm⁻¹, moving the atoms mostly along c, with 51% of its kinetic energy on Zn, 36% on S (20% on S1 and 16% on S2) and 13% on Mg.", "A separate calculation of its harmonic spectrum, by frozen waves, found no imaginary mode at its own wavevectors."]}, "run_times": {"this_property": ["Drawing of randomly displaced supercells: 2 s on 4 vCPUs (AMD EPYC).", "r²SCAN single point, 90 runs: from 9 s (64 atoms, 4 k-points) to 85 s (80 atoms, 12 k-points) on 16 vCPUs (AMD EPYC), summing to 29 min.", "r²SCAN DFPT permittivity and Born charges with their ground state (16 atoms, 36 k-points, further k-points of its own for the field's response): 34 s on 16 vCPUs (AMD EPYC).", "phono3py and FourPhonon, phonon Boltzmann transport with three-phonon scattering and randomly sampled four-phonon processes, after a fit of force constants to given forces (16 atoms, 441 three-phonon q-points): 3.5 min on 16 vCPUs (Intel Xeon).", "Together these used 8.8 vCPU-hours."]}}